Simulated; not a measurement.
{"formula": "BaCa3Ge2", "space_group": "Pmc2_1", "property": "band gap", "method": {"name": "HSE06, without phonons or spin–orbit coupling, but for the values that name the coupling", "program": "dft"}, "structure": {"cell": {"a": 4.972, "b": 9.083, "c": 8.188}, "sites": [["Ba", "2a", 0, 0.075, 0], ["Ca", "2a", 0, 0.3339, 0.3731], ["Ca", "2b", 0.5, 0.1827, 0.6647], ["Ca", "2b", 0.5, 0.4306, 0.0539], ["Ge", "2a", 0, 0.3604, 0.7438], ["Ge", "2b", 0.5, 0.1547, 0.2852]], "relaxed_in": "r²SCAN", "starting_structure": "a calculated one from the Alexandria database"}, "values": {"band_gap_eV": 0.71, "gap_type": "direct", "valence_top_at": "Γ", "conduction_bottom_at": "Γ", "least_direct_gap_eV": 0.71, "band_gap_with_spin_orbit_eV": 0.7}, "ground_state": {"method": "r²SCAN", "program": "dft", "energy_above_hull_meV_per_atom": 22, "band_gap_eV": 0.52, "magnetic_order": "none"}, "notes_on_the_results": {"notes": ["The gap with spin–orbit coupling is HSE06's, less the 0.01 eV that the coupling takes from the gap in r²SCAN on this structure."], "on_the_method": {"known_error": "In our tests on 27 semiconductors to which it gave under 1 eV, HSE06 missed the measured gap by 0.2 eV on average."}}, "run_times": {"this_property": ["HSE06 single point with band energies (12 atoms, 54 k-points, bands at 7 k-points): 78 s on 16 vCPUs (AMD EPYC).", "r²SCAN+SOC single point with band energies (12 atoms, 54 k-points, with a search for the band edges over many further k-points): 83 s on 16 vCPUs (AMD EPYC).", "Together these used 43 vCPU-minutes.", "Of these, the runs added for a study of the band edges with spin–orbit coupling (methods run: r²SCAN+SOC) used 22 vCPU-minutes.", "A calculation may also rest on runs that weren't added for it."]}}